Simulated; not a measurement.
{"formula": "C10H28Co2N2O18", "space_group": "P-1", "property": "orbital make-up of the electronic states", "method": {"name": "r²SCAN+U+rVV10 (U = 2.3 eV on Co), with Löwdin's projections of the states", "program": "our DFT code", "known_error": "In our tests on eleven compounds of Cr to Ni, VASP's U, which acts on other orbitals than our DFT code's, gave the d states 1 to 9 points more of the valence edge, in one made the lowest empty state another band's, and moved the d states' centre up by up to 0.4 eV and the anion's p down by up to 0.6 in the five where those were compared, while another choice of orbitals often changes a share by 10 to 60% of itself."}, "notes": ["Our DFT code projects the states on free atoms' orbitals, made orthogonal by Löwdin's method, and our own script averages over energy, so counts and shares are approximate.", "A shell's centre is the mean energy of the middle 80% of its filled states, over all its element's atoms, and its marks are the means around their 10% and 90% points. Its count includes its share of the bonds, so a formally empty shell has one too.", "What a shell has below the lowest energy that is counted, as in the 2s bands of N, O and F, is left out, so its count can be short.", "Energies are from the valence-band top, and states are counted down to −12 eV. A shell may have gaps between its marks, so its centre is a mean and needn't be a level. Weight in a distant band can pull a mark far out, and the centre too.", "The U lowers the filled states of the shell that it acts on and raises the empty ones, so these figures depend on its size.", "The shares of the highest filled and the lowest empty state are means over any states that are degenerate with them. Those within 0.3 eV can differ, since a flatter band nearby can outweigh that state.", "The rest of the states lies in shells that aren't named, such as most elements' outer s, or in no orbital, as between the atoms. Most metals' empty p shells aren't projected on, so their neighbours' counts and shares take in part of that weight.", "The remaining notes are on the crystal's structure and ground state.", "In our tests on oxides, the gap in r²SCAN with a U missed measured ones by 0.5 eV on average, and was about as often too wide as too narrow.", "r²SCAN+U+rVV10 can choose the wrong magnetic order, or give one to a crystal that really has none."], "caution": "The crystal's structure or ground state is in some doubt; see the notes after the results.", "values": {"filled_shells": {"N 2p": {"electrons_per_atom": 2.3, "centre_eV": -7.32, "lower_mark_eV": -9.8, "upper_mark_eV": -4.1}, "H 1s": {"electrons_per_atom": 0.5, "centre_eV": -6.61, "lower_mark_eV": -9.0, "upper_mark_eV": -3.8}, "Co 3d": {"electrons_per_atom": 7.2, "centre_eV": -1.99, "lower_mark_eV": -5.0, "upper_mark_eV": -0.1}, "C 2p": {"electrons_per_atom": 2.4, "centre_eV": -6.12, "lower_mark_eV": -9.3, "upper_mark_eV": -3.0}, "O 2p": {"electrons_per_atom": 4.9, "centre_eV": -3.93, "lower_mark_eV": -8.0, "upper_mark_eV": -1.2}}, "shares_within_0.3_eV_of_the_valence_band_top_percent": {"Co 3d": 64, "O 2p": 31, "C 2p": 2, "H 1s": 1, "the rest": 2}, "shares_within_0.3_eV_of_the_conduction_band_bottom_percent": {"Co 3d": 87, "O 2p": 5, "C 2p": 4, "H 1s": 1, "the rest": 2}, "shares_of_the_highest_filled_state_percent": {"Co 3d": 76, "O 2p": 21, "C 2p": 1, "the rest": 1}, "shares_of_the_lowest_empty_state_percent": {"Co 3d": 88, "O 2p": 5, "C 2p": 4, "H 1s": 1, "the rest": 2}}, "structure": {"cell": {"a": 7.059, "b": 8.263, "c": 8.633, "alpha": 88.79, "beta": 94.66, "gamma": 108.99}, "sites": [["N", "2i", 0.05, 0.1906, 0.1373], ["H", "2i", 0.0414, 0.0126, 0.708], ["H", "2i", 0.0381, 0.1628, 0.8995], ["H", "2i", 0.077, 0.3936, 0.6273], ["H", "2i", 0.1415, 0.4438, 0.2147], ["H", "2i", 0.1555, 0.4193, 0.0145], ["H", "2i", 0.2246, 0.067, 0.273], ["H", "2i", 0.2285, 0.0957, 0.0038], ["H", "2i", 0.2491, 0.4245, 0.7621], ["H", "2i", 0.2674, 0.8021, 0.0589], ["H", "2i", 0.2949, 0.6929, 0.3863], ["H", "2i", 0.3711, 0.0306, 0.581], ["H", "2i", 0.4078, 0.7137, 0.1505], ["H", "2i", 0.4937, 0.6913, 0.4731], ["H", "2i", 0.5042, 0.0366, 0.7366], ["Co", "2i", 0.2544, 0.7158, 0.6927], ["C", "2i", 0.0722, 0.0914, -0.0006], ["C", "2i", 0.0902, 0.1012, 0.2842], ["C", "2i", 0.1146, 0.2027, 0.4336], ["C", "2i", 0.1891, 0.3729, 0.1294], ["C", "2i", 0.4144, 0.4055, 0.1589], ["O", "2i", 0.0053, 0.7159, 0.5466], ["O", "2i", 0.1264, 0.4536, 0.7276], ["O", "2i", 0.1467, 0.805, 0.8745], ["O", "2i", 0.2463, 0.1909, 0.5347], ["O", "2i", 0.337, 0.7976, 0.1615], ["O", "2i", 0.3479, 0.6467, 0.478], ["O", "2i", 0.4304, 0.9612, 0.6488], ["O", "2i", 0.4802, 0.2819, 0.1752], ["O", "2i", 0.4813, 0.4387, 0.833]], "relaxed_in": "r²SCAN+U+rVV10 (U = 2.3 eV on Co)", "starting_structure": "a measured one from the Crystallography Open Database"}, "ground_state": {"method": "r²SCAN+U+rVV10", "program": "our DFT code", "energy_above_hull_meV_per_atom": 164, "magnetic_order": "antiferromagnetic", "kind_of_order_is_decided_in_this_method": false}, "notes_on_the_results": {"notes": ["The remaining notes are on the crystal's structure and ground state.", "The lowest calculated mixture of competing phases rests on the fitted energy of Co, with which that metal's compounds are usually off by 0.1 eV for each of its atoms, and seldom by over 0.3. Alloys and other metal-rich compounds of Co are left out in r²SCAN+U+rVV10, and one of them might lower the mixture.", "The magnetic order is undecided, since the lowest states are too close to rank with confidence.", "The electrons with a U may settle in several states, and this is the lowest that a search found in this cell."]}, "run_times": {"this_property": ["Our DFT code, r²SCAN+U+rVV10 single point with density of states (60 atoms, 48 k-points, 441-point k-mesh for the density of states, spin-polarised): 9.0 min on 16 vCPUs (AMD EPYC)."]}}